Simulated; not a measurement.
{"formula": "NaPb2IO6", "space_group": "P2_1/c", "property": "infrared spectrum", "method": {"name": "r²SCAN, from the harmonic vibrations at Γ and the Born charges", "program": "dft", "known_error": "In our tests of r²SCAN on 200 measured infrared and Raman lines of 41 crystals, half of the frequencies were within 1.6% and nine in ten within 7%, soft ones worst, but no intensity was compared with a measurement."}, "notes": ["By symmetry, the optical modes are 12Ag + 12Bg, seen in Raman spectra alone; and 17Au + 16Bu, seen in infrared spectra alone.", "Only a few kinds of bond are examined in naming a mode's motion, so it may also stretch others.", "The lines are at their harmonic, transverse frequencies. Stability away from Γ wasn't calculated. Intensities are areas, averaged over directions and for a mole of the formula as it's written. A relative one has the largest as 100, and is null where symmetry forbids the line. Brackets give the direction of the field that is absorbed. Only the main shares of the kinetic energy are given.", "The values leave out spin–orbit coupling.", "The remaining notes are on the crystal's structure and ground state.", "The gap in r²SCAN is typically 20 to 30% too narrow, by our tests.", "With spin–orbit coupling a gap in r²SCAN is usually too narrow, so it needn't be nearer the real one than the gap without."], "caution": "Some of these results are doubtful; see the notes after them.", "values": {"infrared_active_lines": 33, "strongest_line_cm-1": 387, "its_intensity_km_per_mol": 771, "total_intensity_km_per_mol": 6454, "highest_polar_longitudinal_frequency_cm-1": 706, "lines": [{"frequency_cm-1": 44, "symmetry": "Ag", "relative_intensity": null, "raman_active": true, "kinetic_energy": "Pb 97%"}, {"frequency_cm-1": 49, "symmetry": "Bg", "relative_intensity": null, "raman_active": true, "kinetic_energy": "Pb 96%"}, {"frequency_cm-1": 49, "symmetry": "Au (∥ b)", "relative_intensity": 4, "raman_active": false, "kinetic_energy": "Pb 94%"}, {"frequency_cm-1": 53, "symmetry": "Bg", "relative_intensity": null, "raman_active": true, "kinetic_energy": "O 62%, Pb 38%", "motion": "turns IO₆ groups"}, {"frequency_cm-1": 56, "symmetry": "Bu (⊥ b)", "relative_intensity": 5, "raman_active": false, "kinetic_energy": "Pb 84%"}, {"frequency_cm-1": 62, "symmetry": "Bu (⊥ b)", "relative_intensity": 21, "raman_active": false, "kinetic_energy": "O 39%, I 33%, Pb 23%", "motion": "shifts IO₆ groups"}, {"frequency_cm-1": 63, "symmetry": "Ag", "relative_intensity": null, "raman_active": true, "kinetic_energy": "Pb 90%"}, {"frequency_cm-1": 66, "symmetry": "Au (∥ b)", "relative_intensity": 3, "raman_active": false, "kinetic_energy": "Pb 93%"}, {"frequency_cm-1": 67, "symmetry": "Au (∥ b)", "relative_intensity": 64, "raman_active": false, "kinetic_energy": "Pb 35%, O 33%, I 30%", "motion": "shifts IO₆ groups"}, {"frequency_cm-1": 74, "symmetry": "Bg", "relative_intensity": null, "raman_active": true, "kinetic_energy": "Pb 82%, O 18%"}, {"frequency_cm-1": 78, "symmetry": "Ag", "relative_intensity": null, "raman_active": true, "kinetic_energy": "Pb 99%"}, {"frequency_cm-1": 87, "symmetry": "Bu (⊥ b)", "relative_intensity": 38, "raman_active": false, "kinetic_energy": "Pb 40%, I 34%, O 23%", "motion": "shifts IO₆ groups"}, {"frequency_cm-1": 93, "symmetry": "Bg", "relative_intensity": null, "raman_active": true, "kinetic_energy": "Pb 65%, O 35%"}, {"frequency_cm-1": 107, "symmetry": "Au (∥ b)", "relative_intensity": 2, "raman_active": false, "kinetic_energy": "I 53%, O 36%", "motion": "shifts IO₆ groups"}, {"frequency_cm-1": 116, "symmetry": "Bu (⊥ b)", "relative_intensity": 34, "raman_active": false, "kinetic_energy": "I 37%, O 37%, Pb 20%", "motion": "shifts IO₆ groups"}, {"frequency_cm-1": 133, "symmetry": "Ag", "relative_intensity": null, "raman_active": true, "kinetic_energy": "O 90%", "motion": "turns IO₆ groups"}, {"frequency_cm-1": 149, "symmetry": "Ag", "relative_intensity": null, "raman_active": true, "kinetic_energy": "O 99%", "motion": "turns IO₆ groups"}, {"frequency_cm-1": 150, "symmetry": "Bg", "relative_intensity": null, "raman_active": true, "kinetic_energy": "O 99%", "motion": "turns IO₆ groups"}, {"frequency_cm-1": 153, "symmetry": "Au (∥ b)", "relative_intensity": 2, "raman_active": false, "kinetic_energy": "I 59%, O 25%", "motion": "shifts IO₆ groups"}, {"frequency_cm-1": 190, "symmetry": "Au (∥ b)", "relative_intensity": 18, "raman_active": false, "kinetic_energy": "Na 85%"}, {"frequency_cm-1": 190, "symmetry": "Bg", "relative_intensity": null, "raman_active": true, "kinetic_energy": "O 83%, Pb 17%", "motion": "turns IO₆ groups"}, {"frequency_cm-1": 190, "symmetry": "Bu (⊥ b)", "relative_intensity": 9, "raman_active": false, "kinetic_energy": "Na 90%"}, {"frequency_cm-1": 202, "symmetry": "Ag", "relative_intensity": null, "raman_active": true, "kinetic_energy": "O 98%", "motion": "turns IO₆ groups"}, {"frequency_cm-1": 215, "symmetry": "Au (∥ b)", "relative_intensity": 6, "raman_active": false, "kinetic_energy": "Na 91%"}, {"frequency_cm-1": 216, "symmetry": "Bu (⊥ b)", "relative_intensity": 23, "raman_active": false, "kinetic_energy": "Na 88%"}, {"frequency_cm-1": 230, "symmetry": "Bu (⊥ b)", "relative_intensity": 20, "raman_active": false, "kinetic_energy": "Na 91%"}, {"frequency_cm-1": 231, "symmetry": "Au (∥ b)", "relative_intensity": 7, "raman_active": false, "kinetic_energy": "Na 88%"}, {"frequency_cm-1": 268, "symmetry": "Au (∥ b)", "relative_intensity": 1, "raman_active": false, "kinetic_energy": "O 98%", "motion": "bends IO₆ groups"}, {"frequency_cm-1": 272, "symmetry": "Bu (⊥ b)", "relative_intensity": 3, "raman_active": false, "kinetic_energy": "O 90%", "motion": "bends IO₆ groups"}, {"frequency_cm-1": 288, "symmetry": "Au (∥ b)", "relative_intensity": 2, "raman_active": false, "kinetic_energy": "O 97%", "motion": "bends IO₆ groups"}, {"frequency_cm-1": 302, "symmetry": "Bu (⊥ b)", "relative_intensity": 0, "raman_active": false, "kinetic_energy": "O 98%", "motion": "bends IO₆ groups"}, {"frequency_cm-1": 305, "symmetry": "Au (∥ b)", "relative_intensity": 9, "raman_active": false, "kinetic_energy": "O 92%", "motion": "bends IO₆ groups"}, {"frequency_cm-1": 325, "symmetry": "Bu (⊥ b)", "relative_intensity": 7, "raman_active": false, "kinetic_energy": "O 88%", "motion": "bends IO₆ groups"}, {"frequency_cm-1": 378, "symmetry": "Ag", "relative_intensity": null, "raman_active": true, "kinetic_energy": "O 100%", "motion": "bends IO₆ groups"}, {"frequency_cm-1": 383, "symmetry": "Bg", "relative_intensity": null, "raman_active": true, "kinetic_energy": "O 100%", "motion": "bends IO₆ groups"}, {"frequency_cm-1": 387, "symmetry": "Au (∥ b)", "relative_intensity": 100, "raman_active": false, "kinetic_energy": "O 63%, I 36%", "motion": "bends IO₆ groups"}, {"frequency_cm-1": 391, "symmetry": "Bu (⊥ b)", "relative_intensity": 70, "raman_active": false, "kinetic_energy": "O 68%, I 31%", "motion": "bends IO₆ groups"}, {"frequency_cm-1": 399, "symmetry": "Bu (⊥ b)", "relative_intensity": 87, "raman_active": false, "kinetic_energy": "O 72%, I 27%", "motion": "bends IO₆ groups"}, {"frequency_cm-1": 401, "symmetry": "Ag", "relative_intensity": null, "raman_active": true, "kinetic_energy": "O 100%", "motion": "bends IO₆ groups"}, {"frequency_cm-1": 405, "symmetry": "Bu (⊥ b)", "relative_intensity": 45, "raman_active": false, "kinetic_energy": "O 64%, I 33%", "motion": "bends IO₆ groups"}, {"frequency_cm-1": 409, "symmetry": "Au (∥ b)", "relative_intensity": 5, "raman_active": false, "kinetic_energy": "O 70%, I 27%", "motion": "bends IO₆ groups"}, {"frequency_cm-1": 411, "symmetry": "Ag", "relative_intensity": null, "raman_active": true, "kinetic_energy": "O 100%", "motion": "bends IO₆ groups"}, {"frequency_cm-1": 419, "symmetry": "Bg", "relative_intensity": null, "raman_active": true, "kinetic_energy": "O 100%", "motion": "bends IO₆ groups"}, {"frequency_cm-1": 458, "symmetry": "Bg", "relative_intensity": null, "raman_active": true, "kinetic_energy": "O 100%", "motion": "bends IO₆ groups"}, {"frequency_cm-1": 471, "symmetry": "Au (∥ b)", "relative_intensity": 7, "raman_active": false, "kinetic_energy": "O 85%", "motion": "bends IO₆ groups"}, {"frequency_cm-1": 587, "symmetry": "Ag", "relative_intensity": null, "raman_active": true, "kinetic_energy": "O 100%", "motion": "stretches I–O antisymmetrically"}, {"frequency_cm-1": 603, "symmetry": "Bg", "relative_intensity": null, "raman_active": true, "kinetic_energy": "O 100%", "motion": "stretches I–O antisymmetrically"}, {"frequency_cm-1": 605, "symmetry": "Ag", "relative_intensity": null, "raman_active": true, "kinetic_energy": "O 100%", "motion": "stretches I–O antisymmetrically"}, {"frequency_cm-1": 628, "symmetry": "Au (∥ b)", "relative_intensity": 18, "raman_active": false, "kinetic_energy": "O 88%", "motion": "stretches I–O antisymmetrically"}, {"frequency_cm-1": 632, "symmetry": "Bu (⊥ b)", "relative_intensity": 58, "raman_active": false, "kinetic_energy": "O 88%", "motion": "stretches I–O antisymmetrically"}, {"frequency_cm-1": 643, "symmetry": "Bu (⊥ b)", "relative_intensity": 74, "raman_active": false, "kinetic_energy": "O 86%", "motion": "stretches I–O antisymmetrically"}, {"frequency_cm-1": 649, "symmetry": "Bg", "relative_intensity": null, "raman_active": true, "kinetic_energy": "O 100%", "motion": "stretches I–O antisymmetrically"}, {"frequency_cm-1": 651, "symmetry": "Au (∥ b)", "relative_intensity": 55, "raman_active": false, "kinetic_energy": "O 87%", "motion": "stretches I–O antisymmetrically"}, {"frequency_cm-1": 660, "symmetry": "Bu (⊥ b)", "relative_intensity": 37, "raman_active": false, "kinetic_energy": "O 88%", "motion": "stretches I–O antisymmetrically"}, {"frequency_cm-1": 681, "symmetry": "Au (∥ b)", "relative_intensity": 4, "raman_active": false, "kinetic_energy": "O 84%, I 16%", "motion": "stretches I–O antisymmetrically"}, {"frequency_cm-1": 702, "symmetry": "Bg", "relative_intensity": null, "raman_active": true, "kinetic_energy": "O 100%", "motion": "stretches I–O symmetrically"}, {"frequency_cm-1": 705, "symmetry": "Ag", "relative_intensity": null, "raman_active": true, "kinetic_energy": "O 100%", "motion": "stretches I–O symmetrically"}]}, "structure": {"cell": {"a": 6.023, "b": 5.687, "c": 10.15, "beta": 125.73}, "sites": [["Na", "2a", 0, 0, 0], ["Pb", "4e", 0.2652, 0.0142, 0.7589], ["I", "2d", 0.5, 0, 0.5], ["O", "4e", 0.2077, 0.0363, 0.2796], ["O", "4e", 0.3233, 0.2057, 0.5577], ["O", "4e", 0.3306, 0.7373, 0.5204]], "relaxed_in": "r²SCAN", "starting_structure": "a calculated one from the Materials Project"}, "ground_state": {"method": "r²SCAN", "program": "dft", "energy_above_hull_meV_per_atom": 0, "magnetic_order": "none"}, "notes_on_the_results": {"notes": ["The second strongest line, at 399 cm⁻¹, is 87% as strong as the strongest, so a small error could make them change places.", "The Born charges, as means over directions and each element's atoms, are 1.30 for Na, 3.43 for Pb, 4.84 for I and −2.16 for O. A line's dipole needn't follow from the mean Born charges, since their principal values run from −2.77 to −1.53 for O."]}, "run_times": {"this_property": ["r²SCAN DFPT Γ-point phonons, permittivity and Born charges with their ground state (20 atoms, 36 k-points, further k-points of its own for the field's response): 48 s on 16 vCPUs (AMD EPYC).", "r²SCAN DFPT Γ-point phonons with their ground state (20 atoms, 144 k-points): 2.1 min on 16 vCPUs (AMD EPYC).", "Together these used 46 vCPU-minutes."]}}